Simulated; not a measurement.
{"formula": "Cu3ZnF8", "space_group": "P1", "property": "lattice thermal conductivity", "of": {"temperature_K": 600}, "method": {"name": "the phonons' Boltzmann equation with three-phonon, four-phonon and isotope scattering but none by spins, and wave-like tunnelling between branches, on forces from r²SCAN", "program": "The DFT code, phono3py 4.13 and FourPhonon 1.3, with our own scripts for the force constants", "known_error": "In our tests near 300 K, some in PBEsol, crystals that were too anharmonic for this method or had imaginary modes came out at 0.3 to 4 times the measured value."}, "notes": ["The crystal is taken as perfectly ordered, and any mixing of its elements on one kind of site, as in a solid solution, would usually lower the conductivity, and greatly if their masses differ widely.", "The forces are those of the antiferromagnetic state that was calculated, at 0 K. Heat that the spins carry is left out, and so is their scattering of phonons. That scattering would lower the lattice's part, above all where the spins are disordered. In our test at 300 K, MnF₂, MnO and MnTe, and NiO and Fe₂O₃ with a U, came out at 0.7 to 1.4 times their measured conductivities, but Cr₂O₃ at 3.4 times.", "An element's sites are numbered in the order in which the structure lists them.", "Wavevectors q are in the reciprocal axes of the conventional cell.", "The remaining notes are on the crystal's structure and ground state.", "r²SCAN can choose the wrong magnetic order, or give one to a crystal that really has none."], "caution": "Some of these results are doubtful; see the notes after them.", "values": {"conductivity_W_per_m_K": null}, "structure": {"cell": {"a": 3.732, "b": 6.616, "c": 6.804, "alpha": 62.28, "beta": 87.82, "gamma": 82.54}, "sites": [["Cu", "1a", 0, 0, 0], ["Cu", "1a", 0.0164, 0.7887, 0.5799], ["Cu", "1a", 0.4589, 0.4767, 0.9882], ["Zn", "1a", 0.4779, 0.2714, 0.5671], ["F", "1a", 0.0653, 0.7343, 0.8769], ["F", "1a", 0.4164, 0.5259, 0.6814], ["F", "1a", 0.4688, 0.4789, 0.2594], ["F", "1a", 0.4973, 0.0246, 0.9587], ["F", "1a", 0.5651, 0.9803, 0.5359], ["F", "1a", 0.9165, 0.3044, 0.0418], ["F", "1a", 0.985, 0.2134, 0.6693], ["F", "1a", 0.9973, 0.7994, 0.3069]], "relaxed_in": "r²SCAN", "starting_structure": "a calculated one from the Alexandria database"}, "ground_state": {"method": "r²SCAN", "program": "dft", "energy_above_hull_meV_per_atom": 76, "magnetic_order": "antiferromagnetic"}, "notes_on_the_results": {"notes": ["The conductivity isn't settled, since in displacements as large as thermal motion's at 600 K the cubic forces are 32.1% of the harmonic ones, and we trust force constants of the lattice at rest only up to 30%. The fitted force constants give no imaginary phonon.", "Its phonons' widths are on average 26.1% of their frequencies, counting none as over 100%, where we trust this perturbation theory only up to 8%. Without four-phonon scattering, whose calculated rates are unsure once they are so high, the mean width would be 15.1%. The solution itself came to 0.97 W/(m K), as a mean over directions. That and the figures below may be far off, and count as no values. In our tests, crystals that were too anharmonic mostly came out at 0.4 to 0.9 times their measured conductivities, but CuI at 4 times. The force constants were fitted to the forces in 142 randomly displaced supercells, with Born charges found by perturbation theory with PBEsol+U, on the crystal as relaxed in that, with a U of 7 eV on Cu.", "By direction, the solution came to 1.00 W/(m K) along a, 0.79 along b and 1.08 along c, and its principal values are 0.67, 1.09 and 1.14. The lowest lies 31° from b.", "The heat capacity is 3.23 MJ/(m³ K). In displacements as large as classical thermal motion's, the cubic forces are 32% of the harmonic ones. The strongest bonds set that figure, which says little of a loosely held atom. Over all the modes, most of which carry little heat, the phonons' widths are on average 26.1% of their frequencies, and would be 15.1% without four-phonon scattering. Four-phonon collisions make 42% of the scattering of those that carry the heat.", "Half of the heat is carried by phonons below 49 cm⁻¹, and nine tenths below 300, in a spectrum that reaches 633. Half is carried by free paths of over 0.91 nm, in modes that hold 1.2% of the heat capacity. Half is carried by phonons that are faster than 2.0 km/s, and half by those that live longer than 0.47 ps. These medians follow whichever modes still carry the heat, so more scattering can raise them.", "By frequency, in steps of 50 cm⁻¹ from zero, the shares of the heat are 51, 15, 7, 8, 5, 5, 3, 1 and 1%, with 4% above 450. By branch, counted from the lowest at each wavevector, the first 6 carry 17, 25, 16, 3, 2 and 2%, and the other 30 together 35%.", "These are the 8 modes with the largest shares of the heat on this mesh of 637 wavevectors, each with its number of equivalent wavevectors, its frequency, speed and lifetime, and their joint share: branch 2 at q = (0, 1/7, 1/7), ×2, 21 cm⁻¹, 3.0 km/s, 3.8 ps, 2.7%; branch 3 at q = (0, 1/7, 1/7), ×2, 39 cm⁻¹, 4.7 km/s, 1.6 ps, 2.6%; branch 2 at q = (0, 1/7, 0), ×2, 18 cm⁻¹, 2.2 km/s, 6.5 ps, 2.4%; branch 2 at q = (0, 0, 1/7), ×2, 14 cm⁻¹, 2.1 km/s, 6.3 ps, 2.0%; branch 3 at q = (0, 1/7, 0), ×2, 30 cm⁻¹, 4.3 km/s, 1.4 ps, 1.9%; branch 2 at q = (1/13, 0, 0), ×2, 18 cm⁻¹, 2.4 km/s, 4.2 ps, 1.7%; branch 2 at q = (1/13, 1/7, 0), ×2, 24 cm⁻¹, 2.5 km/s, 3.7 ps, 1.6%; branch 1 at q = (1/13, 0, 0), ×2, 14 cm⁻¹, 2.2 km/s, 4.5 ps, 1.5%. The modes nearest Γ also stand for the longer waves that the mesh misses, so their shares, and those of the lowest frequencies, depend on the mesh. The four-phonon rates are sampled at random, so the lifetime and share of a mode that is scattered mostly that way can be far off.", "It would be 21% higher without four-phonon scattering, the same with one isotope of each element, and the same by relaxation times, which treat every collision as resisting the flow. Tunnelling between modes gives 77% of it, or 0.75 W/(m K), which is left out of the shares of the heat above. Our own correction for the longest sound waves, which phono3py's mesh samples poorly, gives 3% of the conductivity. In grains of 100 nm, whose walls scatter every phonon, it is 0.96 W/(m K), or 99% as much. That includes 0.75 W/(m K) of tunnelling, which was calculated again with the walls' scattering added to the modes' widths. Of the heat in those grains, tunnelling aside, half is carried below 52 cm⁻¹ and nine tenths below 304, and the lowest three branches carry 57%. With tunnelling, the conductivity within such a grain is 1.00 W/(m K) along a, 0.78 along b and 1.07 along c. Tunnelling isn't calculated again for the mean values without four-phonon scattering and with one isotope of each element, but is held at 0.75 W/(m K).", "By the fitted force constants, the lowest optical mode at Γ is 77 cm⁻¹, with 68% of its kinetic energy on Cu (48% on Cu3 and 15% on Cu2) and 28% on F (19% on F3); and the lowest mode of the waves that double the cell, at q = (0, 0, 1/2), is 23 cm⁻¹, with 44% of its kinetic energy on F, 35% on Cu (24% on Cu1) and 22% on Zn. Under 40 cm⁻¹ the fit can be off by tens of cm⁻¹, and can hide a weak instability. A mode can be low because its atoms are heavy, so these shares needn't show which atom is held most loosely.", "At 600 K its phonons are strongly damped. Heat then also shifts their frequencies, which is left out, and can change the value by a third or more.", "A separate calculation of its harmonic spectrum, by frozen waves, found no imaginary mode at its own wavevectors.", "The remaining notes are on the crystal's structure and ground state.", "The crystal's relaxation began in space group Cm with 12 atoms in the primitive cell, and didn't keep that symmetry.", "Without a U, the gap in r²SCAN of a compound with moments on an open d shell can be several times too narrow."]}, "run_times": {"this_property": ["Drawing of randomly displaced supercells: 4 s on 4 vCPUs (AMD EPYC).", "r²SCAN single point, 146 runs (spin-polarised): from 19 s (96 atoms, 4 k-points) to 4.9 min (120 atoms, 9 k-points) on 16 vCPUs, summing to 4.2 h.", "PBEsol+U single point, 3 runs (24 atoms, spin-polarised): from 14 s (36 k-points) to 1.7 min (150 k-points) on 16 vCPUs (Intel Xeon), summing to 2.2 min.", "PBEsol+U single point, 2 runs (24 atoms, 3×3×3 k-mesh, spin-polarised, light settings): 41 to 75 s each on 4 vCPUs (Intel Xeon).", "PBEsol+U search for the lowest filling of the orbitals, 2 runs (24 atoms, spin-polarised, light settings): 49 s (8 k-points) and 2.5 min (12 k-points) on 4 vCPUs (Intel Xeon).", "PBEsol+U relaxation, 2 runs (24 atoms, 36 k-points, spin-polarised): 33 s (2 steps) and 92 s (15 steps) on 16 vCPUs (Intel Xeon).", "PBEsol+U single point with band energies, 3 runs (24 atoms, 150 k-points, spin-polarised): from 66 s (bands at 59 k-points) to 2.3 min (bands at 126 k-points) on 16 vCPUs, summing to 4.7 min.", "PBEsol+U DFPT permittivity and Born charges with their ground state (24 atoms, 4×4×4 k-mesh, further k-points of its own for the field's response, spin-polarised): 5.8 min on 16 vCPUs (Intel Xeon).", "phono3py and FourPhonon, phonon Boltzmann transport with three-phonon scattering and randomly sampled four-phonon processes, after a fit of force constants to given forces (12 atoms, 637 three-phonon q-points): 21 min on 16 vCPUs (AMD EPYC).", "Together these used 77 vCPU-hours."]}}